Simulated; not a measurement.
{"formula": "CaVSb3", "space_group": "Pbcm", "property": "Mössbauer parameters", "of": {"nucleus": "121Sb"}, "method": {"name": "r²SCAN+rVV10", "program": "dft", "known_error": "In our tests its isomer shifts missed 16 measured ones by 0.5 mm/s on average, and its quadrupole couplings missed 83 measured ones of various elements, three of them Sb's, by 10% in the median."}, "notes": ["The parameters are for atoms at rest. Velocities are for the γ ray of 37.13 keV. The coupling is eQVzz, for the ground level's tabulated quadrupole moment Q of −543 mb (Stone, IAEA, INDC(NDS)-0833, 2021). A site's number counts its element's sites in the structure's order.", "The hyperfine field rests on the calculated magnetic order, leaves out its orbital and dipolar parts, and isn't given as a value. At Sb in Pd₂MnSb it was 15% too large (Phys. Rev. C 13, OSTI 7362589).", "The isomer shift is against InSb, from the density at the nucleus by a straight line that is fitted to the measured shifts of 16 sites. In our tests that line put InSb itself at +0.47 mm/s, and not at zero. How well it ranks similar crystals hasn't been tested.", "Spin–orbit coupling is left out, which can move the gradients at and beside Sb. In our tests it moved some heavy elements' by next to nothing, and Bi's in Bi₂Se₃ by over half.", "The gradients are those of the magnetic state, whose order, uneven filling of the orbitals or slight distortion can give a site a gradient or an asymmetry that the structure's symmetry forbids.", "The remaining notes are on the crystal's structure and ground state.", "r²SCAN+rVV10 can give a metal moments that are too large, or that the real one lacks, and can choose the wrong order."], "values": {"sites": {"Sb1": {"isomer_shift_mm_per_s": -1.33, "quadrupole_coupling_mm_per_s": 18.49, "Vzz_1e21_V_per_m2": -42.2, "asymmetry": 0.04, "Vzz_axis": "along a", "contact_hyperfine_field_T": null}, "Sb2": {"isomer_shift_mm_per_s": 0.2, "quadrupole_coupling_mm_per_s": -13.66, "Vzz_1e21_V_per_m2": 31.2, "asymmetry": 0.5, "Vzz_axis": "towards a neighbouring Sb", "contact_hyperfine_field_T": null}, "Sb3": {"isomer_shift_mm_per_s": 0.11, "quadrupole_coupling_mm_per_s": -8.31, "Vzz_1e21_V_per_m2": 18.9, "asymmetry": 0.79, "Vzz_axis": "towards a neighbouring Sb", "contact_hyperfine_field_T": null}}, "mean_isomer_shift_mm_per_s": -0.34}, "structure": {"cell": {"a": 13.317, "b": 6.04, "c": 6.26}, "sites": [["Ca", "4d", 0.188, 0.0038, 0.25], ["V", "4c", 0.5897, 0.25, 0], ["Sb", "4c", 0.9954, 0.25, 0], ["Sb", "4d", 0.2841, 0.4917, 0.25], ["Sb", "4d", 0.4302, 0.1234, 0.25]], "relaxed_in": "r²SCAN+rVV10", "starting_structure": "a calculated one from the Alexandria database"}, "ground_state": {"method": "r²SCAN+rVV10", "program": "dft", "energy_above_hull_meV_per_atom": 12, "magnetic_order": "antiferromagnetic"}, "notes_on_the_results": {"notes": ["At Sb1 the calculation gives a contact hyperfine field of size 0.1 T.", "At Sb2 the calculation gives a contact hyperfine field of size 2.4 T.", "At Sb3 the calculation gives a contact hyperfine field of size 8.7 T.", "By Löwdin's projections, Sb1's valence shell holds 1.69 s and 3.49 p electrons, of which the p orbital along the axis of Vzz holds 1.49 electrons, and the two across it 1.00 each on average; Sb2's valence shell holds 1.65 s and 3.77 p electrons, of which the p orbital along the axis of Vzz holds 1.04 electrons, and the two across it 1.37 each on average; Sb3's valence shell holds 1.65 s and 3.55 p electrons, of which the p orbital along the axis of Vzz holds 1.04 electrons, and the two across it 1.26 each on average. These counts move charge from anions to cations, so they compare only between sites with like neighbours, and to about 0.03 electron. In our tests such counts followed large changes of a gradient, but not always those of about 10%. In a few test crystals an s electron was worth about −19 mm/s of shift, and a p electron +1."]}, "run_times": {"this_property": ["r²SCAN+rVV10 single point with electric field gradients, 2 runs (20 atoms, spin-polarised): 87 s (180 k-points) and 2.3 min (384 k-points) on 16 vCPUs (AMD EPYC).", "r²SCAN+rVV10 single point (20 atoms, 180 k-points, spin-polarised): 1.8 min on 16 vCPUs (AMD EPYC).", "Together these used 88 vCPU-minutes."]}}